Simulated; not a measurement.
{"series": "Wet etching by H₃PO₄, with 3 further water molecules: MCl₂(H₂O)–OM(OH)₂(H₂O)", "what_changes": "the element M", "about": "These values are gathered from the members' own records, and the series may have further members that aren't given here. A pair of members is compared in the methods that have both. The methods disagree on it if two put it in opposite orders, each by more than any stated margin, and it's otherwise too close to tell if one is within that margin. Signs are counted likewise. A percentage is null where the mean size is within the margin. Agreement between methods doesn't show that they're right.", "quantities": [{"quantity": "the free-energy barrier at 25 °C, in kJ/mol, as the largest rise from the separate reactants, their complex or an intermediate", "methods_and_checks": ["Each cluster is a free molecule, whose name gives the bond that breaks after a dash, or as atoms 1 and 2 of its SMILES, and one step's rate isn't a film's etch rate. The functionals' values are def2-TZVPD single points by PySCF 2.15.1, in SMD water unless another continuum is named, on B3LYP-D4's structures, which a learned potential proposed, and with B3LYP-D4's vibrations. Any CCSD(T) is Psi4 1.11's DLPNO, with MP2's correction to the basis limit and ωB97M-V's solvation. The separate reactants are the cluster alone, and the etchant with its waters, each at 1 mol/L but for water, which is pure. Every method's barrier is along the path whose top is the lowest found by ωB97M-V, though it may start from a minimum beside that path, and every method's highest free energy is on that same path, which needn't be the lowest by the other methods. These calculations missed their check against measurements. ωB97M-V's barriers are 13 kJ/mol (17%) off on average for molecules in water, and order 49 of 53 clearly different pairs rightly, but its differences are about as far off as the measured ones are large. Against films' etch rates it's 27 kJ/mol (30%) off for Si, Ge and their compounds, and 44 (54%) too low for metals' oxides. It orders only 24 of 35 clear pairs of films rightly, and wrongly makes nitride faster than silica in dilute HF, and Ge slower than Si in H₂O₂.", "A metal starts with at most four neighbours here, fewer than it has in many solids, and so may react far more easily than its film. Its levels include its uptake of water, which is taken to be fast, so they aren't like for like with a nonmetal's. It can take up only the case's own few waters, which it shares with any second metal, so it may still have too few."], "members": [{"member": "AlCl₂(H₂O)–OAl(OH)₂(H₂O)", "note": "Binding first. The cluster's form has OH(Al) and OH(Al)(Al) in place of the named form's O(Al)(Al) and OH₂(Al), since none was found that is clearly lower by ωB97M-V.", "ωB97M-V": 32.8, "r²SCAN-D4": 31.9, "LC-ωPBE-D3(BJ)": 32.7, "ωB97M-V in C-PCM": 47.3}, {"member": "GaCl₂(H₂O)–OGa(OH)₂(H₂O)", "note": "Binding first. The cluster's form has OH(Ga) and OH(Ga)(Ga) in place of the named form's O(Ga)(Ga) and OH₂(Ga), since none was found that is clearly lower by ωB97M-V. Its record lists a doubt.", "ωB97M-V": 34.8, "r²SCAN-D4": 34.2, "LC-ωPBE-D3(BJ)": 37.9, "ωB97M-V in C-PCM": 30.8}, {"member": "InCl₂(H₂O)–OIn(OH)₂(H₂O)", "note": "Binding first. The cluster's form has OH(In) and OH(In)(In) in place of the named form's O(In)(In) and OH₂(In), since none was found that is clearly lower by ωB97M-V.", "ωB97M-V": 36.1, "r²SCAN-D4": 31.5, "LC-ωPBE-D3(BJ)": 32.4, "ωB97M-V in C-PCM": 42.2}, {"member": "ScCl₂(H₂O)–OSc(OH)₂(H₂O)", "note": "Binding first. The cluster's form has OH(Sc) and OH(Sc)(Sc) in place of the named form's O(Sc)(Sc) and OH₂(Sc), since none was found that is clearly lower by ωB97M-V.", "ωB97M-V": 46.3, "r²SCAN-D4": 37.1, "LC-ωPBE-D3(BJ)": 44.3, "ωB97M-V in C-PCM": 55.4}, {"member": "YCl₂(H₂O)–OY(OH)₂(H₂O)", "note": "Binding first. The cluster's form has OH(Y) and OH(Y)(Y) in place of the named form's O(Y)(Y) and OH₂(Y), since none was found that is clearly lower by ωB97M-V.", "ωB97M-V": 50.1, "r²SCAN-D4": 41.2, "LC-ωPBE-D3(BJ)": 45.2, "ωB97M-V in C-PCM": 74.7}]}, {"quantity": "the path's highest free energy above the separate reactants at 25 °C, in kJ/mol", "methods_and_checks": ["Each cluster is a free molecule, whose name gives the bond that breaks after a dash, or as atoms 1 and 2 of its SMILES, and one step's rate isn't a film's etch rate. The functionals' values are def2-TZVPD single points by PySCF 2.15.1, in SMD water unless another continuum is named, on B3LYP-D4's structures, which a learned potential proposed, and with B3LYP-D4's vibrations. Any CCSD(T) is Psi4 1.11's DLPNO, with MP2's correction to the basis limit and ωB97M-V's solvation. The separate reactants are the cluster alone, and the etchant with its waters, each at 1 mol/L but for water, which is pure. Every method's barrier is along the path whose top is the lowest found by ωB97M-V, though it may start from a minimum beside that path, and every method's highest free energy is on that same path, which needn't be the lowest by the other methods. These calculations missed their check against measurements. ωB97M-V's barriers are 13 kJ/mol (17%) off on average for molecules in water, and order 49 of 53 clearly different pairs rightly, but its differences are about as far off as the measured ones are large. Against films' etch rates it's 27 kJ/mol (30%) off for Si, Ge and their compounds, and 44 (54%) too low for metals' oxides. It orders only 24 of 35 clear pairs of films rightly, and wrongly makes nitride faster than silica in dilute HF, and Ge slower than Si in H₂O₂.", "A metal starts with at most four neighbours here, fewer than it has in many solids, and so may react far more easily than its film. Its levels include its uptake of water, which is taken to be fast, so they aren't like for like with a nonmetal's. It can take up only the case's own few waters, which it shares with any second metal, so it may still have too few."], "members": [{"member": "AlCl₂(H₂O)–OAl(OH)₂(H₂O)", "ωB97M-V": -21.3, "PBE0-D3(BJ)": -10.2, "r²SCAN-D4": -23.6, "LC-ωPBE-D3(BJ)": -19.0, "ωB97M-V in C-PCM": -24.0}, {"member": "GaCl₂(H₂O)–OGa(OH)₂(H₂O)", "ωB97M-V": 4.8, "PBE0-D3(BJ)": 9.3, "r²SCAN-D4": -5.2, "LC-ωPBE-D3(BJ)": 9.5, "ωB97M-V in C-PCM": -6.0}, {"member": "InCl₂(H₂O)–OIn(OH)₂(H₂O)", "ωB97M-V": -54.6, "PBE0-D3(BJ)": -50.6, "r²SCAN-D4": -64.6, "LC-ωPBE-D3(BJ)": -51.3, "ωB97M-V in C-PCM": -43.2}, {"member": "ScCl₂(H₂O)–OSc(OH)₂(H₂O)", "ωB97M-V": -101.4, "PBE0-D3(BJ)": -88.5, "r²SCAN-D4": -99.4, "LC-ωPBE-D3(BJ)": -99.5, "ωB97M-V in C-PCM": -122.2}, {"member": "YCl₂(H₂O)–OY(OH)₂(H₂O)", "ωB97M-V": -130.1, "PBE0-D3(BJ)": -115.2, "r²SCAN-D4": -126.9, "LC-ωPBE-D3(BJ)": -129.3, "ωB97M-V in C-PCM": -150.8}], "agreement": {"margin": 4.0, "all methods": {"on_each_member's_sign": {"agree": 4, "disagree": 1}, "on_each_pair's_order": {"agree": 10, "disagree": 0}}, "PBE0-D3(BJ) against ωB97M-V": {"on_each_member's_sign": {"agree": 5, "disagree": 0}, "on_each_pair's_order": {"agree": 10, "disagree": 0}, "mean_difference": 9.48, "mean_absolute_difference_as_percent_of_the_mean_size": 15.2, "mean_absolute_difference_in_changes_between_members_as_percent_of_their_mean_size": 8.6}, "r²SCAN-D4 against ωB97M-V": {"on_each_member's_sign": {"agree": 4, "disagree": 1}, "on_each_pair's_order": {"agree": 10, "disagree": 0}, "mean_difference": -3.42, "mean_absolute_difference_as_percent_of_the_mean_size": 8.8, "mean_absolute_difference_in_changes_between_members_as_percent_of_their_mean_size": 11.0}, "LC-ωPBE-D3(BJ) against ωB97M-V": {"on_each_member's_sign": {"agree": 5, "disagree": 0}, "on_each_pair's_order": {"agree": 10, "disagree": 0}, "mean_difference": 2.6, "mean_absolute_difference_as_percent_of_the_mean_size": 4.2, "mean_absolute_difference_in_changes_between_members_as_percent_of_their_mean_size": 2.6}, "ωB97M-V in C-PCM against ωB97M-V": {"on_each_member's_sign": {"agree": 4, "disagree": 1}, "on_each_pair's_order": {"agree": 10, "disagree": 0}, "mean_difference": -8.72, "mean_absolute_difference_as_percent_of_the_mean_size": 21.3, "mean_absolute_difference_in_changes_between_members_as_percent_of_their_mean_size": 23.5}}}, {"quantity": "the free energy of the whole reaction with the neutral reagent, between separate molecules with no explicit water at 25 °C, in kJ/mol", "methods_and_checks": ["Each cluster is a free molecule, whose name gives the bond that breaks after a dash, or as atoms 1 and 2 of its SMILES, and one step's rate isn't a film's etch rate. The functionals' values are def2-TZVPD single points by PySCF 2.15.1, in SMD water unless another continuum is named, on B3LYP-D4's structures, which a learned potential proposed, and with B3LYP-D4's vibrations. Any CCSD(T) is Psi4 1.11's DLPNO, with MP2's correction to the basis limit and ωB97M-V's solvation. The separate reactants are the cluster alone, and the etchant with its waters, each at 1 mol/L but for water, which is pure.", "Against eight measured equilibria, ωB97M-V's net reactions are 28 kJ/mol (109%) too favourable for the four in which HF replaces a borate's OH, and 6 (47%) off on average for the rest."], "members": [{"member": "AlCl₂(H₂O)–OAl(OH)₂(H₂O)", "note": "The form of [OH][Al]([OH])(<-[OH2])[O][Al](<-[OH2])([Cl])[Cl] that is used has OH(Al) and OH(Al)(Al) in place of the named form's O(Al)(Al) and OH₂(Al), since none was found that is clearly lower by ωB97M-V.", "ωB97M-V": 8.0, "PBE0-D3(BJ)": 10.6, "r²SCAN-D4": 11.0, "LC-ωPBE-D3(BJ)": 8.3, "CCSD(T)": 5.8, "ωB97M-V in C-PCM": 12.1}, {"member": "GaCl₂(H₂O)–OGa(OH)₂(H₂O)", "note": "The form of [OH][Ga]([OH])(<-[OH2])[O][Ga](<-[OH2])([Cl])[Cl] that is used has OH(Ga) and OH(Ga)(Ga) in place of the named form's O(Ga)(Ga) and OH₂(Ga), since none was found that is clearly lower by ωB97M-V.", "ωB97M-V": 9.3, "PBE0-D3(BJ)": 11.9, "r²SCAN-D4": 13.2, "LC-ωPBE-D3(BJ)": 10.3, "CCSD(T)": 7.8, "ωB97M-V in C-PCM": 13.0}, {"member": "InCl₂(H₂O)–OIn(OH)₂(H₂O)", "note": "The form of [OH][In]([OH])(<-[OH2])[O][In](<-[OH2])([Cl])[Cl] that is used has OH(In) and OH(In)(In) in place of the named form's O(In)(In) and OH₂(In), since none was found that is clearly lower by ωB97M-V.", "ωB97M-V": 1.4, "PBE0-D3(BJ)": 4.1, "r²SCAN-D4": 5.5, "LC-ωPBE-D3(BJ)": 3.1, "CCSD(T)": 0.6, "ωB97M-V in C-PCM": 4.7}, {"member": "ScCl₂(H₂O)–OSc(OH)₂(H₂O)", "note": "The form of [OH][Sc]([OH])(<-[OH2])[O][Sc](<-[OH2])([Cl])[Cl] that is used has OH(Sc) and OH(Sc)(Sc) in place of the named form's O(Sc)(Sc) and OH₂(Sc), since none was found that is clearly lower by ωB97M-V.", "ωB97M-V": 7.4, "PBE0-D3(BJ)": 9.1, "r²SCAN-D4": 8.5, "LC-ωPBE-D3(BJ)": 8.7, "CCSD(T)": 6.8, "ωB97M-V in C-PCM": 11.5}, {"member": "YCl₂(H₂O)–OY(OH)₂(H₂O)", "note": "The form of [OH][Y]([OH])(<-[OH2])[O][Y](<-[OH2])([Cl])[Cl] that is used has OH(Y) and OH(Y)(Y) in place of the named form's O(Y)(Y) and OH₂(Y), since none was found that is clearly lower by ωB97M-V.", "ωB97M-V": -7.8, "PBE0-D3(BJ)": -3.9, "r²SCAN-D4": -4.2, "LC-ωPBE-D3(BJ)": -7.4, "CCSD(T)": -8.4, "ωB97M-V in C-PCM": 8.3}], "agreement": {"margin": 4.0, "all methods": {"on_each_member's_sign": {"agree": 3, "disagree": 1, "too_close_to_tell": 1}, "on_each_pair's_order": {"agree": 3, "disagree": 0, "too_close_to_tell": 7}}, "PBE0-D3(BJ) against ωB97M-V": {"on_each_member's_sign": {"agree": 3, "disagree": 0, "too_close_to_tell": 2}, "on_each_pair's_order": {"agree": 7, "disagree": 0, "too_close_to_tell": 3}, "mean_difference": 2.7, "mean_absolute_difference_as_percent_of_the_mean_size": 39.8, "mean_absolute_difference_in_changes_between_members_as_percent_of_their_mean_size": 11.0}, "r²SCAN-D4 against ωB97M-V": {"on_each_member's_sign": {"agree": 4, "disagree": 0, "too_close_to_tell": 1}, "on_each_pair's_order": {"agree": 6, "disagree": 0, "too_close_to_tell": 4}, "mean_difference": 3.14, "mean_absolute_difference_as_percent_of_the_mean_size": 46.3, "mean_absolute_difference_in_changes_between_members_as_percent_of_their_mean_size": 16.9}, "LC-ωPBE-D3(BJ) against ωB97M-V": {"on_each_member's_sign": {"agree": 4, "disagree": 0, "too_close_to_tell": 1}, "on_each_pair's_order": {"agree": 7, "disagree": 0, "too_close_to_tell": 3}, "mean_difference": 0.94, "mean_absolute_difference_as_percent_of_the_mean_size": 13.9, "mean_absolute_difference_in_changes_between_members_as_percent_of_their_mean_size": 9.1}, "CCSD(T) against ωB97M-V": {"on_each_member's_sign": {"agree": 4, "disagree": 0, "too_close_to_tell": 1}, "on_each_pair's_order": {"agree": 7, "disagree": 0, "too_close_to_tell": 3}, "mean_difference": -1.14, "mean_absolute_difference_as_percent_of_the_mean_size": 16.8, "mean_absolute_difference_in_changes_between_members_as_percent_of_their_mean_size": 10.0}, "ωB97M-V in C-PCM against ωB97M-V": {"on_each_member's_sign": {"agree": 3, "disagree": 1, "too_close_to_tell": 1}, "on_each_pair's_order": {"agree": 4, "disagree": 0, "too_close_to_tell": 6}, "mean_difference": 6.26, "mean_absolute_difference_as_percent_of_the_mean_size": 92.3, "mean_absolute_difference_in_changes_between_members_as_percent_of_their_mean_size": 63.7}}}]}